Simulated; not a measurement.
{"formula": "Rb3U2Ge2O11", "space_group": "P2_1/c", "property": "magnetic ground state among collinear orders", "method": {"name": "r²SCAN+U (U = 1 eV on uranium)", "program": "dft", "known_error": "On oxides and halides of Ce and uranium we have tested it on only two measured magnets, which are too few to give its error."}, "notes": ["The moments are spins alone, and a site's is that within a sphere whose radius is about 0.4 of its atom's shortest bond.", "A label such as U3 counts that element's sites, in the structure's order.", "The values with spin–orbit coupling rest on a further run, with no atom moved and the spins started along c. All the others leave it out. A small change in an actinide's spin doesn't show that the coupling matters little.", "The moments on uranium are the spins alone, without the orbital moment, which opposes the spin and is usually as large or larger. The real moments on uranium, and their order, may be quite different, or they may vanish.", "In our tests on UO₂, CeO₂ and CeF₃, the gap in r²SCAN+U was about 1 to 3 eV too narrow (against the measured gaps in Chen and Kaltsoyannis, J. Phys. Chem. C 126, 11426, 2022; Lukens et al., Chemical Science, 2023; and Itoh et al., Journal of Luminescence, 2009).", "With spin–orbit coupling a gap in r²SCAN+U is usually too narrow, so it needn't be nearer the real one than the gap without."], "caution": "Some of these results are doubtful; see the notes after them.", "structure": {"cell": {"a": 6.991, "b": 12.24, "c": 15.765, "beta": 105.32}, "sites": [["Rb", "4e", 0.006, 0.1501, 0.5886], ["Rb", "4e", 0.0475, 0.6605, 0.1615], ["Rb", "4e", 0.4884, 0.1729, 0.0747], ["U", "2a", 0, 0, 0], ["U", "2d", 0.5, 0, 0.5], ["U", "4e", 0.3464, 0.5571, 0.7439], ["Ge", "4e", 0.2019, 0.0722, 0.8243], ["Ge", "4e", 0.4564, 0.2079, 0.3408], ["O", "4e", 0.0364, 0.607, 0.7393], ["O", "4e", 0.0469, 0.1484, 0.0027], ["O", "4e", 0.1893, 0.5224, 0.4048], ["O", "4e", 0.2415, 0.053, 0.4761], ["O", "4e", 0.268, 0.5224, 0.6135], ["O", "4e", 0.2939, 0.1145, 0.2746], ["O", "4e", 0.3128, 0.1932, 0.8787], ["O", "4e", 0.3362, 0.0238, 0.7527], ["O", "4e", 0.3942, 0.6446, 0.0658], ["O", "4e", 0.4049, 0.73, 0.7227], ["O", "4e", 0.4198, 0.5941, 0.8767]], "relaxed_in": "r²SCAN+U (U = 1 eV on uranium)", "starting_structure": "a calculated one from the Materials Project"}, "values": {"magnetic_order": "ferromagnetic", "kind_of_order_is_decided_in_this_method": false, "net_moment_μB_per_formula_unit": 1.0, "magnetisation_T": 0.036, "site_moments_μB": {"U3": 0.86, "O5": -0.03}, "with_spin_orbit": {"sizes_of_spin_moments_μB": {"U": {"from": 0.01, "to": 0.8}}, "net_spin_moment_μB_per_formula_unit": 0.94}, "without_it_on_the_same_k_points": {"sizes_of_spin_moments_μB": {"U": {"from": 0.01, "to": 0.86}}, "net_spin_moment_μB_per_formula_unit": 1.0}, "list_of_orders": [{"order": "spins opposed in half of the U3–U3 pairs at 6.47 Å, all at 6.99 Å and none at 7.91 Å", "energy_meV_per_magnetic_atom": -0.1}, {"order": "spins opposed in all of the U3–U3 pairs at 6.47 Å, all at 6.99 Å and none at 7.91 Å", "energy_meV_per_magnetic_atom": -0.1}, {"order": "spins opposed in none of the U3–U3 pairs at 6.47 Å, all at 6.99 Å and none at 7.91 Å", "energy_meV_per_magnetic_atom": -0.1}, {"order": "spins opposed in all of the U3–U3 pairs at 6.47 Å, all at 6.99 Å and all at 7.91 Å", "energy_meV_per_magnetic_atom": -0.1}, {"order": "parallel spins", "energy_meV_per_magnetic_atom": 0}]}, "ground_state": {"method": "r²SCAN+U", "program": "dft", "energy_above_hull_meV_per_atom": 0}, "notes_on_the_results": {"notes": ["By their coarse meshes of k-points, the list's energies can be several meV off.", "The lowest orders that were compared lie within 1 meV per magnetic atom of each other, so in this method the crystal would order only below about 10 K, if at all, unless other pairs of spins couple more strongly.", "The magnetic order is undecided, since the lowest states are too close to rank with confidence. One of them has opposed spins and no net moment, and the values are for another.", "This is the lowest state found from 15 collinear starts. The list's distances and energies, per magnetic atom, are from rougher runs with fewer k-points, on the structure relaxed from parallel spins. The differences below zero are too small for those runs to tell, and the lowest had no final run. The list leaves out further states, from 0.0 up. The atoms that count as magnetic here are half of the U.", "The electrons with a U may settle in several states, and this is the lowest that a search found in this cell.", "The ground state's band edges weren't searched for again with spin–orbit coupling, so its gap with that may be too wide."]}}